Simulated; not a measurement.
{"formula": "MgNiP2O7", "space_group": "P-1", "property": "magnetic ordering temperature, exchange couplings and magnons", "method": {"name": "r²SCAN+U (U = 2.4 eV on Ni) fit to collinear orders' energies, with a classical Monte Carlo", "program": "The DFT code and UppASD 6.0.2", "known_error": "On oxides and fluorides with a U it was mostly too low, and came within a quarter of the measured ordering temperature for 7 of 9 in our first test but only 1 of 11 in a second, where it gave 0.1 to 2 times the measured one, and it was far too high for a ferromagnetic iodide."}, "notes": ["The couplings are from the energies of collinear orders, with the relaxed crystal held. 16 runs were made, in cells of up to 44 atoms. The k-meshes have 24 to 48 points.", "The magnons are from linear spin-wave theory without anisotropy.", "The Curie–Weiss temperature is much rougher than an ordering temperature, and can have the wrong sign where couplings compete.", "A coupling's neighbours are the number of such pairs that an atom of its first site has, on average.", "With the same couplings, quantum spins S would have mean-field and Curie–Weiss temperatures (S + 1)/S times as large as these classical ones.", "With a U the couplings and magnons may still be too strong. Classical spins order too low, which can hide that in the temperature.", "The remaining notes are on the crystal's structure and ground state.", "In our tests on oxides of divalent Mn or Ni, the gap in r²SCAN with a U was mostly too narrow, by up to 1.8 eV.", "r²SCAN+U can choose the wrong magnetic order, or give one to a crystal that really has none."], "values": {"neel_temperature_K": 3.2, "mean_field_temperature_K": 12, "curie_weiss_temperature_K": 3.3, "model_keeps_the_order": true, "magnon_bandwidth_meV": 5.2, "fastest_magnon_speed_km_per_s": 1.1, "slowest_magnon_speed_km_per_s": 0.15, "mean_spins_with_what_they_induce_μB": {"Ni": 2.0}, "chief_couplings": [{"pair": "Ni–Ni", "distance_Å": 3.16, "neighbours": 1, "spins": "parallel", "J_meV": 2.0}, {"pair": "Ni–Ni", "distance_Å": 4.96, "neighbours": 1, "spins": "opposed", "J_meV": 0.01}, {"pair": "Ni–Ni", "distance_Å": 5.44, "neighbours": 1, "spins": "opposed", "J_meV": -0.08}, {"pair": "Ni–Ni", "distance_Å": 5.62, "neighbours": 1, "spins": "parallel", "J_meV": 0.01}, {"pair": "Ni–Ni", "distance_Å": 6.22, "neighbours": 2, "spins": "opposed", "J_meV": -0.01}, {"pair": "Ni–Ni", "distance_Å": 6.41, "neighbours": 2, "spins": "opposed", "J_meV": -0.54}]}, "structure": {"cell": {"a": 6.217, "b": 6.414, "c": 6.775, "alpha": 80.74, "beta": 65.23, "gamma": 80.4}, "sites": [["Mg", "2i", 0.206, 0.1472, 0.365], ["Ni", "2i", 0.407, 0.3204, 0.6954], ["P", "2i", 0.141, 0.6265, 0.1996], ["P", "2i", 0.2642, 0.8324, 0.7483], ["O", "2i", 0.096, 0.9293, 0.6409], ["O", "2i", 0.0992, 0.7618, 0.9915], ["O", "2i", 0.1145, 0.3468, 0.6238], ["O", "2i", 0.2277, 0.4005, 0.1428], ["O", "2i", 0.308, 0.7422, 0.24], ["O", "2i", 0.4199, 0.6371, 0.6424], ["O", "2i", 0.4326, 0.9871, 0.7384]], "relaxed_in": "r²SCAN+U (U = 2.4 eV on Ni)", "starting_structure": "a calculated one from the Materials Project"}, "ground_state": {"method": "r²SCAN+U", "program": "dft", "energy_above_hull_meV_per_atom": 34, "magnetic_order": "antiferromagnetic"}, "notes_on_the_results": {"notes": ["They are fitted to E = −Σ J e·e over pairs of unit vectors, so a positive J favours parallel spins. There are 7 couplings, out to 6.4 Å, which take in those of longer bonds. Of the couplings, 1 is too small to tell from none, and taken as none. The fit misses the energies by 0.01 meV per spin, where those energies span 3.2 meV per spin.", "All of one atom's couplings add up to: Ni +3.16 meV. In such a sum each counts as positive where it favours this order. In the model, parallel spins lie 1.2 meV per spin above this order, with the structure held.", "In the model this order is stable against every small turn, so no spiral, canting or other order lies lower.", "The remaining notes are on the crystal's structure and ground state.", "Another structure of this formula, one from the Materials Project in space group P-1 too but with its atoms arranged differently, lies 29 meV per atom below the crystal."]}, "run_times": {"this_property": ["r²SCAN+U single point, 16 runs (spin-polarised): from 9 s to 26 s (both of those: 22 atoms, 48 k-points) on 16 vCPUs, summing to 4.7 min.", "UppASD, classical Heisenberg Monte Carlo temperature scan with the model's ground state and spin waves (4 spins and 16 couplings per cell, supercells of some thousands of spins): 14 s on 16 vCPUs (Intel Xeon).", "Together these used 78 vCPU-minutes."]}}